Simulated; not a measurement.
{"film": "amorphous ZnSnO₃", "guest": "Al", "charge": "+3", "method": "Plane-wave PAW DFT in our DFT code, at Γ, in fixed periodic cells with one added atom of the guest. Many starts were proposed by a learned potential, and r²SCAN found every structure here, with a cutoff of 330 eV, coarse grids and a held total spin. Energies are single points at those structures, with a free spin and the program's search for lower electronic states, in r²SCAN, r²SCAN+rVV10 and PBEsol at 570 eV, and in HSE06 and DD-PBE0 at 510 eV. (The cutoffs are smooth, and the program's warnings quote their upper ends, 10% higher.) Another method may prefer another site, spin or path than r²SCAN's. DD-PBE0 is PBE0 with 1/ε∞ of exact exchange, here 0.24. A full shell with a wide gap was tested for a magnetic state only in r²SCAN. There is no spin–orbit coupling, and no thermal or zero-point term. A cell's highest filled and lowest empty Kohn–Sham levels are given where they lie at the guest, shifted for its images, which can put them outside the gap.", "cells": "The film is modelled by 6 periodic cells, with no surface, which were chosen from 8 for a low energy and a wide gap. First the learned potential PET-MAD-S 1.6 quenched them from the melt at a median rate of about 60 K/ps, with springs to keep hot anions from pairing. r²SCAN, in an earlier build of our DFT code, then aged each by keeping whichever of over 100 local disturbances lowered it, and r²SCAN+rVV10 relaxed it to zero stress. This record uses 2 of them.", "check_against_measurements": "This film and charge haven't been checked. In the method's main check, which it missed, singly charged ions' barriers in SiO₂ and As₂Se₃ were about a quarter too low. Six looser comparisons were from 56% too low to 31% too high, and four disputed or doubtful measurements were missed by factors of 2 to 9.", "known_errors": "Cells' barriers scatter by a median 21% of their mean. A missed chain leaves a barrier too high, and a missed site too low. Searched twice as hard from another seed, 11 barriers under 2.8 eV moved by a mean of 7% (37% at worst). Higher ones are usually too high: 11 moved by a mean of 12% (39% at worst), mostly downwards. The RPA, at r²SCAN's structures, differed from 113 full shells' barriers by a mean of 4%, and VASP's r²SCAN from 14 barriers by 1%. In cells four times as large, 9 barriers at charge +1 moved by a mean of 1.4%, and 3 other saddles weren't found again. Real films have rarer and deeper traps, and other defects, than a few small cells do.", "film_alone": {"atoms_in_a_cell": {"O": 63, "Sn": 21, "Zn": 21}, "density_g_per_cm3": 6.42, "r²SCAN_permittivity_at_Γ_as_a_median_of_three_cells": {"static": 15.03, "optical": 4.12}, "gap_at_Γ_eV": {"r²SCAN": 1.27, "r²SCAN+rVV10": 1.23, "PBEsol": 0.72, "HSE06": 2.41, "DD-PBE0": 3.04}}, "definitions": "A cell's barrier is the highest top on the lowest chain of hops found that takes the guest from its lowest site to a site at least 10 Å away, and counts from the lowest site. The search, in r²SCAN, pulled the guest from the low sites in many directions, ran elastic bands between some of them, converged the saddles that mattered, and relaxed to both sides of each. The other methods were run only at the first site and r²SCAN's one or two highest tops, so they can miss their own highest. It's that atom's own barrier, with no field and no other defect. The charge is the whole cell's, and the barrier has no correction for its images. The film's strain energy is that of its atoms as they stand, with the guest taken away, over the untouched film. Its lasting change compares the last site with the first, each emptied and relaxed. Two of the film's atoms count as bonded up to 0.33 Å over their covalent radii's sum, unless both are Si, Ge, B or P and they share two or more N, O or C neighbours. A bond is listed as broken or made only if their distance also changes by over 0.5 Å, and a metal's contacts with metals, Si or Ge aren't listed.", "this_charge's_mean_energy_over_the_stablest_at_mid-gap_eV": {"r²SCAN": 0.0, "HSE06": 0.0}, "mean_barrier_eV": {"r²SCAN": 2.61, "r²SCAN+rVV10": 2.61, "PBEsol": 2.43, "HSE06": 2.71, "DD-PBE0": 2.7}, "methods_spread_percent_of_r²SCAN's": 11, "methods_agree_on_the_cells'_order": false, "rates": {"about": "log₁₀ of the rate a second of such a move, from each method's mean barrier, with an assumed prefactor of 10¹³ a second, no field, and the film and the charge unchanged. An error of 0.2 eV is 1.5 powers of ten at 400 °C.", "100 °C": {"r²SCAN": -22.3, "r²SCAN+rVV10": -22.3, "PBEsol": -19.8, "HSE06": -23.6, "DD-PBE0": -23.5, "r²SCAN's_slowest_and_fastest_cells": [-22.6, -21.8]}, "400 °C": {"r²SCAN": -6.5, "r²SCAN+rVV10": -6.5, "PBEsol": -5.2, "HSE06": -7.3, "DD-PBE0": -7.2, "r²SCAN's_slowest_and_fastest_cells": [-6.8, -6.3]}}, "by_cell": {"cell 1": {"search": "4 paths that a learned potential proposed, 180 pulls and 13 bands met 134 sites and 16 converged saddles, in 7,580 force calls, of which the last 3,700 gained little or nothing.", "barrier_eV": {"r²SCAN": 2.64, "r²SCAN+rVV10": 2.63, "PBEsol": 2.38, "HSE06": 2.79, "DD-PBE0": 2.78}, "r²SCAN": {"lowest_site": {"film's_bonds_changed": {"broken": {"Sn–O": 2}, "made": {"Sn–O": 1, "Zn–O": 2}}, "neighbours_Å": "O 1.75, O 1.79, O 1.80, O 1.80", "guest's_Bader_charge_e": 2.58, "cell's_moment_μB": 0, "film's_strain_energy_eV": 5.51, "atoms_within_3.6_Å_of_the_guest_xyz": "O 1.10 1.10 -0.79; O -0.57 -1.64 -0.46; O 0.45 -0.05 1.74; O -1.71 0.54 -0.09; O 2.20 -1.33 -0.80; Zn -1.00 -2.13 1.84; Sn 0.80 -2.65 -1.54; Sn 2.31 0.53 2.12; Sn -2.67 -1.38 -1.06; Zn -2.63 0.70 1.70; Sn 2.32 0.23 -2.21; O 0.85 -1.00 -2.93; Zn 1.42 2.97 -0.09; Sn -2.05 2.47 -0.82; O -0.47 3.47 0.07; O -2.08 -0.54 -2.77; O -1.87 -0.50 2.98; O -1.07 2.17 -2.61"}, "highest_top": {"distance_from_the_lowest_site_Å": 9.1, "film's_bonds_changed_since_then": {"broken": {"Sn–O": 3, "Zn–O": 3}, "made": {"Zn–O": 3, "Sn–O": 1}}, "neighbours_Å": "O 1.81, O 1.82, O 1.83, O 1.93, O 2.02", "guest's_Bader_charge_e": 2.57, "cell's_moment_μB": 0, "film's_strain_energy_eV": 6.8}, "hops": [{"neighbours_at_the_top_Å": "O 1.77, O 1.80, O 1.85, O 1.87", "neighbours_there_Å": "O 1.75, O 1.77, O 1.78, O 1.82", "guest_moves_Å": 3.3, "film's_largest_move_Å": 2.7, "lesser_sites_passed": 2}, {"neighbours_at_the_top_Å": "O 1.76, O 1.79, O 1.84, O 1.84", "neighbours_there_Å": "O 1.76, O 1.82, O 1.82, O 1.84", "guest_moves_Å": 3.0, "film's_largest_move_Å": 2.2, "lesser_sites_passed": 4}, {"neighbours_at_the_top_Å": "O 1.78, O 1.84, O 1.85, O 1.89, O 2.46", "neighbours_there_Å": "O 1.84, O 1.85, O 1.85, O 1.89, O 1.94", "guest_moves_Å": 2.1, "film's_largest_move_Å": 1.7, "lesser_sites_passed": 1}, {"neighbours_at_the_top_Å": "O 1.81, O 1.82, O 1.83, O 1.93, O 2.02", "neighbours_there_Å": "O 1.77, O 1.81, O 1.87, O 1.95, O 2.00", "guest_moves_Å": 2.2, "film's_largest_move_Å": 1.9, "lesser_sites_passed": 3}, {"neighbours_at_the_top_Å": "O 1.66, O 1.74, O 1.81", "neighbours_there_Å": "O 1.70, O 1.76, O 1.81, O 1.81", "guest_moves_Å": 2.8, "film's_largest_move_Å": 1.7, "lesser_sites_passed": 1}, {"neighbours_at_the_top_Å": "O 1.78, O 1.83, O 1.85, O 1.92", "neighbours_there_Å": "O 1.83, O 1.84, O 1.87, O 1.91, O 1.99", "guest_moves_Å": 2.1, "film's_largest_move_Å": 1.5, "lesser_sites_passed": 3}], "film's_bonds_changed_at_the_end": {"broken": {"Zn–O": 5, "Sn–O": 2}, "made": {"Sn–O": 3, "Zn–O": 3}}, "lasting_change_in_the_film_eV": 0.0}}, "cell 2": {"search": "9 paths that a learned potential proposed, 475 pulls and 17 bands met 297 sites and 72 converged saddles, in 23,222 force calls, of which the last 3,884 gained little or nothing. It had gone on from a lower site that was found after it first ended.", "barrier_eV": {"r²SCAN": 2.58, "r²SCAN+rVV10": 2.59, "PBEsol": 2.47, "HSE06": 2.62, "DD-PBE0": 2.63}, "r²SCAN": {"lowest_site": {"film's_bonds_changed": {"broken": {"Zn–O": 6, "Sn–O": 4}, "made": {"Sn–O": 3, "Zn–O": 7}}, "neighbours_Å": "O 1.78, O 1.83, O 1.83, O 1.87, O 1.92", "guest's_Bader_charge_e": 2.59, "cell's_moment_μB": 0, "film's_strain_energy_eV": 5.32}, "highest_top": {"distance_from_the_lowest_site_Å": 1.6, "film's_bonds_changed_since_then": {"broken": {"Sn–O": 5, "Zn–O": 5}, "made": {"Sn–O": 4, "Zn–O": 6}}, "neighbours_Å": "O 1.69, O 1.74, O 1.75, O 2.31", "guest's_Bader_charge_e": 2.56, "cell's_moment_μB": 0, "film's_strain_energy_eV": 6.22, "atoms_within_3.6_Å_of_the_guest_xyz": "O -1.21 -1.18 -0.06; O 0.93 0.62 -1.33; O 0.44 0.47 1.62; O 1.88 -1.35 0.10; O -1.46 1.99 0.47; Zn 1.01 2.51 -1.29; Zn -0.87 -2.59 1.31; Sn 2.33 -0.47 1.90; Sn -2.40 -1.08 -1.66; Sn 2.89 -0.07 -1.21; Sn 0.11 2.58 1.81; O -1.24 -0.17 -2.93; O 3.05 0.96 0.61; Zn -0.97 0.05 3.26; O 0.38 -3.52 0.07"}, "hops": [{"top_eV": 1.84, "top_is": "the highest point of a pull or a band, as no saddle converged", "neighbours_at_the_top_Å": "O 1.75, O 1.78, O 1.82, O 1.85", "next_site_eV": 0.12, "neighbours_there_Å": "O 1.80, O 1.80, O 1.84, O 1.88, O 1.93", "guest_moves_Å": 0.1, "film's_largest_move_Å": 1.1, "lesser_sites_passed": 2}, {"top_eV": 2.58, "neighbours_at_the_top_Å": "O 1.69, O 1.74, O 1.75, O 2.31", "next_site_eV": 0.84, "neighbours_there_Å": "O 1.73, O 1.75, O 1.85, O 1.85, O 2.06", "guest_moves_Å": 3.2, "film's_largest_move_Å": 3.6, "lesser_sites_passed": 5}, {"top_eV": 2.39, "neighbours_at_the_top_Å": "O 1.75, O 1.76, O 1.77, O 1.94, O 2.21", "next_site_eV": 0.76, "neighbours_there_Å": "O 1.75, O 1.78, O 1.78, O 1.80", "guest_moves_Å": 3.8, "film's_largest_move_Å": 1.9, "lesser_sites_passed": 4}, {"top_eV": 2.0, "top_is": "the highest point of a pull or a band, as no saddle converged", "neighbours_at_the_top_Å": "O 1.74, O 1.82, O 1.82, O 1.97, O 2.09", "next_site_eV": 0.06, "neighbours_there_Å": "O 1.81, O 1.82, O 1.83, O 1.85, O 2.00", "guest_moves_Å": 0.4, "film's_largest_move_Å": 1.7}, {"top_eV": 1.58, "next_site_eV": 1.03, "guest_moves_Å": 2.9, "film's_largest_move_Å": 1.5, "lesser_sites_passed": 3}, {"top_eV": 2.01, "neighbours_at_the_top_Å": "O 1.71, O 1.78, O 1.83, O 2.01, O 2.44", "next_site_eV": 1.1, "neighbours_there_Å": "O 1.80, O 1.82, O 1.87, O 1.95, O 2.01", "guest_moves_Å": 2.6, "film's_largest_move_Å": 2.0, "lesser_sites_passed": 3}], "film's_bonds_changed_at_the_end": {"broken": {"Sn–O": 4, "Zn–O": 10}, "made": {"Zn–O": 11, "Sn–O": 6}}, "lasting_change_in_the_film_eV": 1.19}}}, "doubts": ["Some of these results are doubtful; see the notes after them."], "notes_on_the_results": {"doubts": ["In cell 2 the guest leaves the film damaged, so a lower way probably exists, which may be a collective one."]}, "run_times": ["further relaxations at one charge, in r²SCAN at the searches' cutoff, in our DFT code, 2 runs (106 atoms): 1,303 to 1,673 s each on 8 vCPUs (AMD EPYC).", "a stretch of the search for hops, in r²SCAN at the searches' cutoff, in our DFT code, 8 runs (106 atoms): 1,684 to 8,175 s each on 8 vCPUs (AMD EPYC, Intel Xeon).", "searches for saddles and their ends with a learned potential, and not DFT, 4 runs (106 atoms): 528 to 672 s each on one shared H100.", "saddles from proposed paths, in r²SCAN at the searches' cutoff, in our DFT code, 2 runs (106 atoms): 2,487 to 9,235 s each on 8 vCPUs (AMD EPYC, Intel Xeon).", "bands that could complete a lower chain, in r²SCAN at the searches' cutoff, in our DFT code, 2 runs (106 atoms): 32 to 49 s each on one H100.", "single points in r²SCAN, with the search for lower states, in our DFT code, 8 runs (105 to 106 atoms): 97 to 652 s each on 8 vCPUs (AMD EPYC, AMD EPYC 9755, Intel Xeon).", "single points in r²SCAN, then r²SCAN+rVV10, then PBEsol, with the search for lower states, in our DFT code, 6 runs (106 atoms): 145 to 245 s each on 8 vCPUs (AMD EPYC, AMD EPYC 9755).", "single points in HSE06, then DD-PBE0, with the search for lower states, in our DFT code, 3 runs (106 atoms): 25 to 37 s each on one H200.", "relaxations of the film with the guest taken out, in r²SCAN at the searches' cutoff, in our DFT code, 3 runs (105 atoms): 331 to 518 s each on 4 vCPUs (AMD EPYC, AMD EPYC 9755).", "a stretch of the search for hops, in r²SCAN at the searches' cutoff, in our DFT code, 2 runs (106 atoms): 7,461 to 7,487 s each on 16 vCPUs (AMD EPYC, Intel Xeon).", "a stretch of the search for hops, in r²SCAN at the searches' cutoff, in our DFT code (106 atoms): 609 s on one H100.", "single points in HSE06, then DD-PBE0, with the search for lower states, in our DFT code, 3 runs (106 atoms): 27 to 35 s each on one H100."]}